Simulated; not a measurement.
{"formula": "CaNiGe", "space_group": "P2_1/c", "property": "optical response and colour of a metal", "method": {"name": "r²SCAN", "program": "dft", "known_error": "In our tests on 21 metals, its reflectance near 633 nm missed the measured one by 4 percentage points in the median, but by 19 to 28 in copper, TiN and AuAl₂, and in an earlier test by 38 in VN."}, "notes": ["The spectrum is that of independent particles, without local fields or spin–orbit coupling. The free electrons' damping isn't calculated, but taken as 0.1 eV. The transitions between bands are smeared by 0.1 eV, and their lifetimes, which would smooth peaks and dips, are left out.", "A reflectance is a flat surface's at normal incidence, and the colour is that of its mirror reflection in daylight. They and ε are means over polarisations. The film is free-standing and has that mean ε, and the sunlight is AM1.5G. The sphere is far smaller than the wavelength, and a value for a range is a mean over photon energy.", "The lowest plasmon is taken as the first energy at which ε₁ rises through zero with an ε₂ under 2, or under 5 if that zero is sharp. The strongest peak of energy loss can lie far higher. Over 8 eV ε₁ often grazes zero, so the plasmon can be many eV wide, and another zero could have counted. Its energy hasn't been tested against measurement."], "structure": {"cell": {"a": 5.988, "b": 5.948, "c": 7.441, "beta": 119.5}, "sites": [["Ca", "4e", 0.2002, 0.1407, 0.3915], ["Ni", "4e", 0.387, 0.5954, 0.322], ["Ge", "4e", 0.2612, 0.6421, 0.5668]], "relaxed_in": "r²SCAN", "starting_structure": "a calculated one from the Alexandria database"}, "values": {"unscreened_plasma_energy_of_free_electrons_eV": 2.53, "least_unscreened_plasma_energy_over_polarisations_eV": 1.96, "polarisation_of_plasmon_and_onset": "in the direction in which the crystal conducts best", "lowest_plasmon_eV": 13.67, "interband_onset_eV": null, "reflectance_percent": {"450 nm": 49, "550 nm": 51, "633 nm": 54, "650 nm": 54}, "permittivity_at_633_nm": {"ε1": -2.5, "ε2": 17}, "interband_ε2": {"0.5 eV": 29, "0.75 eV": 38, "1 eV": 40, "1.25 eV": 29, "1.5 eV": 21, "2 eV": 16, "3 eV": 8.7, "5 eV": 6.5}, "plasmonic_quality_−ε1/ε2_at_633_nm": 0.15, "colour_CIELAB": {"L*": 77, "a*": 3, "b*": 3, "C*": 4}, "sunlight_absorbed_by_an_opaque_piece_percent": 46, "daylight_through_a_10_nm_film_percent": 32, "width_of_hyperbolic_range_eV": 0.0, "absorption_of_a_small_sphere_in_water_um2_per_um3": {"400 to 700 nm": 22, "700 to 1350 nm": 5.8}, "mean_interband_ε2_from_800_to_2500_nm": 33}, "ground_state": {"method": "r²SCAN", "program": "dft", "energy_above_hull_meV_per_atom": 0, "magnetic_order": "none"}, "notes_on_the_results": {"notes": ["The free electrons' plasma energy is 2.53 eV (2.9 at 21° from a, 2.6 along b and 2.0 at 50° from c). The plasmon is given for light polarised in the direction in which the crystal conducts best. That polarisation's ε₁ first rises through zero at 0.46 eV, but with an ε₂ of 41 that is too damped to count as a plasmon. The lowest zero that is sharp, or has little loss, is the plasmon at 13.67 eV.", "Up to 8 eV, the mean ε₂ of the transitions between bands has a local peak of 44 at 0.9 eV. For light polarised in the direction in which the crystal conducts best, the ε₂ of the transitions between bands is already over 1 at 0.3 eV, the lowest energy that is looked at, so no onset is given. A clear window, in which it stays under 1 just above the plasmon, is looked for only where the plasmon lies under 5 eV.", "At 633 nm, by axis, ε is −6.6 + 18i at 18° from c, −2.4 + 17i along b and 1.5 + 17i at 48° from a. Depending on the polarisation, the reflectance runs from 51 to 58%, a contrast of 7 points.", "The absorption of a small sphere of it in water has no strong, clear peak between 0.5 and 5 eV, but rises to 66 μm² per μm³ by 5 eV. The sphere's plasmon needs ε₁ near −3.5 and a small ε₂.", "From 0.96 eV to 2.82 eV, ε₁ is negative for one polarisation and positive for another, and that is the widest of several such stretches. But to count as hyperbolic it has to be larger in size than ε₂ in both, and no such range is 0.05 eV wide. Within that stretch it comes nearest at 1.48 eV, where ε is −8.5 + 25i at 28° from a and 5.8 + 20i at 57° from c."]}, "run_times": {"this_property": ["r²SCAN single point with independent-particle optics (12 atoms, 280 k-points, 140-point k-mesh for the optics, 192 bands, k·p interpolation between the k-points): 60 s on 16 vCPUs (AMD EPYC)."]}}